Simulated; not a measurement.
{"formula": "Ho2ZrS5", "space_group": "Pnma", "property": "band gap", "method": {"name": "HSE06, without phonons or spin–orbit coupling", "program": "our DFT code", "known_error": "In our tests on six semiconductors with 4f electrons in the core, HSE06's gap was narrower than the measured one, mostly an edge of absorption, by 0.35 eV on average and by up to 0.6."}, "notes": ["Real 4f levels can lie within the gap, and absorb light below it.", "The remaining notes are on the crystal's structure and ground state.", "Ho is calculated as trivalent, with its 4f electrons held in the core, so their moment and levels are left out. Its PAW file is pslibrary's, regenerated with an added f projector that was set by agreement with VASP."], "values": {"band_gap_eV": 2.04, "gap_type": "direct", "valence_top_at": "Γ", "conduction_bottom_at": "Γ", "least_direct_gap_eV": 2.04}, "structure": {"cell": {"a": 11.565, "b": 7.702, "c": 7.233}, "sites": [["Ho", "8d", 0.1794, 0.0028, 0.0189], ["Zr", "4c", 0.4943, 0.25, 0.078], ["S", "4c", 0.2086, 0.25, 0.3068], ["S", "4c", 0.3184, 0.25, 0.8291], ["S", "4c", 0.4974, 0.25, 0.4502], ["S", "8d", 0.0962, 0.0369, 0.6596]], "relaxed_in": "r²SCAN", "starting_structure": "a calculated one from the Materials Project"}, "ground_state": {"method": "r²SCAN", "program": "our DFT code", "energy_above_hull_meV_per_atom": 0, "band_gap_eV": 1.56, "magnetic_order_without_4f_moments": "none"}, "run_times": {"this_property": ["Our DFT code, HSE06 single point with band energies (32 atoms, 18 k-points, bands at 4 k-points): 5.5 min on 32 vCPUs (AMD EPYC)."]}}